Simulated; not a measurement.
{"formula": "Eu5Bi3", "space_group": "P6_3/mcm", "property": "magnetic ordering temperature, exchange couplings and magnons", "method": {"name": "r²SCAN+U (U = 5.4 eV on Eu) linear response, with a classical Monte Carlo", "program": "The DFT code and UppASD 6.0.2"}, "notes": ["These values belong to the calculated collinear order, which may well not be the real one, and another order would have others.", "The spins are turned slightly, with all the electrons free to relax, and the energy is mapped on E = −Σ J e·e over pairs of unit vectors, so a positive J favours parallel spins.", "The model leaves out anisotropy, which can hold a collinear order against a small gain.", "The Curie–Weiss temperature is much rougher than an ordering temperature, and can have the wrong sign where couplings compete.", "A coupling's neighbours are the number of such pairs that an atom of its first site has, on average.", "An element's sites are numbered as they come in the structure.", "The values leave out spin–orbit coupling.", "The remaining notes are on the crystal's structure and ground state.", "A real form can lie above another if it is made at high pressure or temperature. DFT can also misrank two forms, as r²SCAN puts rutile above anatase, and hcp Co above bcc.", "r²SCAN can make the volume of a compound of divalent Eu 5% too small."], "caution": "Some of these results are doubtful; see the notes after them.", "values": {"curie_temperature_K": null, "mean_field_temperature_K": null, "curie_weiss_temperature_K": 98, "model_keeps_the_order": false, "magnon_bandwidth_meV": null, "mean_spins_with_what_they_induce_μB": {"Eu1": 7.04, "Eu2": 7.31}, "chief_couplings": [{"pair": "Eu1–Eu1", "distance_Å": 3.53, "neighbours": 2, "J_meV": 7.1}, {"pair": "Eu1–Eu2", "distance_Å": 4.02, "neighbours": 6, "J_meV": 1.8}, {"pair": "Eu1–Eu2", "distance_Å": 6.24, "neighbours": 6, "J_meV": -1.4}, {"pair": "Eu2–Eu2", "distance_Å": 4.16, "neighbours": 2, "J_meV": 9.6}, {"pair": "Eu2–Eu2", "distance_Å": 4.27, "neighbours": 4, "J_meV": 4.2}, {"pair": "Eu2–Eu2", "distance_Å": 5.96, "neighbours": 2, "J_meV": 2.2}]}, "structure": {"cell": {"a": 9.502, "c": 7.059}, "sites": [["Eu", "4d", "1/3", "2/3", 0], ["Eu", "6g", 0.2528, 0, 0.25], ["Bi", "6g", 0.6117, 0, 0.25]], "relaxed_in": "r²SCAN+rVV10", "starting_structure": "a measured one from the Crystallography Open Database"}, "ground_state": {"method": "r²SCAN+rVV10", "program": "dft", "energy_above_hull_meV_per_atom": 10, "magnetic_order": "ferromagnetic"}, "notes_on_the_results": {"notes": ["Europium's couplings are weak, so they can be sensitive to the PAW data, to the U, and to the orbitals on which that acts, which here are orthogonalised pseudo-atomic ones.", "In this calculation it is a metal.", "All of one atom's couplings add up to: Eu1 +7.18, Eu2 +36.7 meV. The model fades them out between 12 and 24 Å, and each sum is of the faded ones, though the chief couplings are given whole. Couplings that aren't listed change these sums markedly.", "Cooled in UppASD, the model ends in a spiral or canted state, 4.3 meV per spin below this order. That gain is 25.7% of the cooled state's energy. In that state the Eu1–Eu2 pairs at 4.02 Å that are parallel in this order have a mean cosine of 0.00, and the Eu1–Eu2 pairs at 6.24 Å that are parallel in this order have a mean cosine of 0.00.", "In a classical Monte Carlo (UppASD) the cooled state orders at 58 K, against 160 K in mean field. Since that state isn't the collinear order that was calculated, neither of its temperatures is given as a value. Couplings from small turns may not hold so far from the calculated order, so they suggest only that turning some spins would lower it.", "The response is on a k-mesh of 189 points, with a smearing of 0.1 eV.", "A metal's distant couplings converge slowly. In our test on 142 metals of up to 16 atoms, by the force theorem, a k-mesh 1.5 times as fine, with the couplings faded out by 36 Å, changed the mean-field temperature by a median 1%. It changed those stiffnesses and magnon speeds that we would give as values by a median 3%, and one in ten by over 14%, and it reversed the order's stability against small turns in 9 of the metals.", "The remaining notes are on the crystal's structure and ground state.", "The crystal lies 10 meV per atom above another structure of this formula, one built by analogy with a form of Ca₅Bi₃, in space group Pnma.", "r²SCAN puts europium's filled 4f states too high, which often closes a gap, and then makes its magnetic order unreliable. In that functional the crystal's electrons nearly fill whole bands, so the real one may well be a semiconductor.", "r²SCAN+rVV10 can choose the wrong magnetic order in a metal."]}, "run_times": {"this_property": ["r²SCAN+U single point (16 atoms, 36 k-points, spin-polarised, light settings): 50 s on 4 vCPUs (AMD EPYC).", "r²SCAN+U single point with exchange couplings (16 atoms, 189 k-points, spin-polarised): 45 min on 60 vCPUs (Intel Xeon).", "UppASD, classical Heisenberg Monte Carlo temperature scan with the model's ground state (10 spins and 5,286 couplings per cell, supercells of some thousands of spins): 9.6 min on 2 vCPUs (AMD EPYC).", "Together these used 45 vCPU-hours."]}}